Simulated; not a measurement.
{"formula": "Zr5Ti7O24", "space_group": "P2", "property": "orbital make-up of the electronic states", "method": {"name": "r²SCAN, with Löwdin's projections of the states", "program": "our DFT code", "known_error": "In our tests on 61 crystals, our DFT code and VASP agreed within 0.05 eV on a centre and 1 point on a share nine times in ten, but another choice of orbitals often changes a share by 10 to 60% of itself, and typically moves a centre by 0.1 eV, or by 0.3 for an early metal's d and 0.7 for a metal's p."}, "notes": ["Our DFT code projects the states on free atoms' orbitals, made orthogonal by Löwdin's method, and our own script averages over energy, so counts and shares are approximate.", "A shell's centre is the mean energy of the middle 80% of its filled states, over all its element's atoms, and its marks are the means around their 10% and 90% points. Its count includes its share of the bonds, so a formally empty shell has one too.", "What a shell has below the lowest energy that is counted, as in the 2s bands of N, O and F, is left out, so its count can be short.", "Energies are from the valence-band top, and states are counted down to −12 eV. A shell may have gaps between its marks, so its centre is a mean and needn't be a level. Weight in a distant band can pull a mark far out, and the centre too.", "The shares of the highest filled and the lowest empty state are means over any states that are degenerate with them. Those within 0.3 eV can differ, since a flatter band nearby can outweigh that state.", "The rest of the states lies in shells that aren't named, such as most elements' outer s, or in no orbital, as between the atoms. Most metals' empty p shells aren't projected on, so their neighbours' counts and shares take in part of that weight.", "The remaining notes are on the crystal's structure and ground state.", "In a wide-gap oxide of Ti, V, Nb, Ta, Mo or W, the gap in r²SCAN is typically 0 to 15% below the measured edge of absorption, by our tests."], "values": {"filled_shells": {"Zr 4d": {"electrons_per_atom": 1.7, "centre_eV": -3.31, "lower_mark_eV": -4.5, "upper_mark_eV": -1.3}, "Ti 3d": {"electrons_per_atom": 1.9, "centre_eV": -3.15, "lower_mark_eV": -4.4, "upper_mark_eV": -1.2}, "O 2p": {"electrons_per_atom": 4.9, "centre_eV": -2.32, "lower_mark_eV": -4.3, "upper_mark_eV": -0.6}}, "shares_within_0.3_eV_of_the_valence_band_top_percent": {"O 2p": 95, "Ti 3d": 2, "Zr 4d": 1, "the rest": 1}, "shares_within_0.3_eV_of_the_conduction_band_bottom_percent": {"Ti 3d": 85, "O 2p": 6, "Zr 4d": 6, "the rest": 2}, "shares_of_the_highest_filled_state_percent": {"O 2p": 97, "Ti 3d": 2, "Zr 4d": 1, "the rest": 1}, "shares_of_the_lowest_empty_state_percent": {"Ti 3d": 89, "Zr 4d": 6, "O 2p": 4, "the rest": 1}}, "structure": {"cell": {"a": 4.804, "b": 5.488, "c": 14.972, "beta": 92.28}, "sites": [["Zr", "1a", 0, 0, 0], ["Zr", "1b", 0, 0.4078, 0.5], ["Zr", "1c", 0.5, 0.4903, 0], ["Zr", "2e", 0.0207, 0.9733, 0.3349], ["Ti", "1d", 0.5, 0.8621, 0.5], ["Ti", "2e", 0.024, 0.382, 0.1716], ["Ti", "2e", 0.4742, 0.5033, 0.6698], ["Ti", "2e", 0.4783, 0.8814, 0.834], ["O", "2e", 0.1919, 0.3035, 0.9349], ["O", "2e", 0.197, 0.0775, 0.7815], ["O", "2e", 0.2201, 0.2861, 0.6152], ["O", "2e", 0.2209, 0.5853, 0.7682], ["O", "2e", 0.2464, 0.0836, 0.4479], ["O", "2e", 0.2574, 0.3019, 0.276], ["O", "2e", 0.2423, 0.7638, 0.5922], ["O", "2e", 0.2741, 0.0939, 0.1084], ["O", "2e", 0.2714, 0.588, 0.113], ["O", "2e", 0.2812, 0.7942, 0.9378], ["O", "2e", 0.2915, 0.5891, 0.4279], ["O", "2e", 0.3386, 0.8048, 0.2728]], "relaxed_in": "r²SCAN", "starting_structure": "a calculated one from the Alexandria database"}, "ground_state": {"method": "r²SCAN", "program": "our DFT code", "energy_above_hull_meV_per_atom": 27, "magnetic_order": "none"}, "notes_on_the_results": {"notes": ["The remaining notes are on the crystal's structure and ground state.", "Another structure of this formula, one from the Materials Project in space group Pc, lies 13 meV per atom below the crystal."]}, "run_times": {"this_property": ["Our DFT code, r²SCAN single point with density of states (36 atoms, 75 k-points, 480-point k-mesh for the density of states): 3.3 min on 16 vCPUs (AMD EPYC)."]}}